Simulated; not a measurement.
{"formula": "CaRh3O4", "space_group": "Pm-3n", "property": "optical response and colour of a metal", "method": {"name": "r²SCAN", "program": "dft", "known_error": "In our tests on 21 metals, its reflectance near 633 nm missed the measured one by 4 percentage points in the median, but by 19 to 28 in copper, TiN and AuAl₂, and in an earlier test by 38 in VN."}, "notes": ["The spectrum is that of independent particles, without local fields or spin–orbit coupling. The free electrons' damping isn't calculated, but taken as 0.1 eV. The transitions between bands are smeared by 0.1 eV, and their lifetimes, which would smooth peaks and dips, are left out.", "A reflectance is a flat surface's at normal incidence, and the colour is that of its mirror reflection in daylight. They and ε are means over polarisations. The film is free-standing and has that mean ε, and the sunlight is AM1.5G. The sphere is far smaller than the wavelength, and a value for a range is a mean over photon energy. The dip is the lowest clear local minimum from 390 to 750 nm, and its place is only rough.", "These are the figures of the magnetic order that is given, and can change much with that order. The plasma energy and colour can be far off if the moments are false.", "The lowest plasmon is taken as the first energy at which ε₁ rises through zero with an ε₂ under 2, or under 5 if that zero is sharp.", "The remaining notes are on the crystal's structure and ground state.", "Without a U, r²SCAN can turn an insulating oxide or halide with moments into a metal.", "r²SCAN can give a metal moments that are too large, or that the real one lacks, and can choose the wrong order."], "caution": "The crystal's structure or ground state is in some doubt; see the notes after the results.", "structure": {"cell": {"a": 5.685}, "sites": [["Ca", "2a", 0, 0, 0], ["Rh", "6c", 0.25, 0, 0.5], ["O", "8e", 0.25, 0.25, 0.25]], "relaxed_in": "r²SCAN", "starting_structure": "a calculated one from the Alexandria database"}, "values": {"unscreened_plasma_energy_of_free_electrons_eV": 3.62, "lowest_plasmon_eV": null, "interband_onset_eV": null, "reflectance_percent": {"450 nm": 28, "550 nm": 30, "633 nm": 31, "650 nm": 33}, "permittivity_at_633_nm": {"ε1": 0.47, "ε2": 5.7}, "dip_in_reflectance": {"wavelength_nm": 580, "reflectance_percent": 25}, "interband_ε2": {"0.5 eV": 46, "0.75 eV": 16, "1 eV": 8.2, "1.25 eV": 7.1, "1.5 eV": 7.6, "2 eV": 5.3, "3 eV": 7.5, "5 eV": 4.9}, "colour_CIELAB": {"L*": 61, "a*": -4, "b*": 0, "C*": 4}, "sunlight_absorbed_by_an_opaque_piece_percent": 51, "daylight_through_a_10_nm_film_percent": 54, "absorption_of_a_small_sphere_in_water_um2_per_um3": {"400 to 700 nm": 23, "700 to 1350 nm": 16}, "mean_interband_ε2_from_800_to_2500_nm": 14}, "ground_state": {"method": "r²SCAN", "program": "dft", "energy_above_hull_meV_per_atom": 39, "magnetic_order": "ferromagnetic", "kind_of_order_is_decided_in_this_method": false}, "notes_on_the_results": {"notes": ["The mean ε₁ first rises through zero at 1.86 eV, but with an ε₂ of 6.0 that is too damped to count as a plasmon. The mean ε has no plasmon up to 24 eV.", "Up to 8 eV, the mean ε₂ of the transitions between bands has local peaks of 7.8 at 2.4 eV, 5.0 at 5.0 eV and 6.2 at 7.1 eV. It is already over 1 at 0.3 eV, the lowest energy that is looked at, so no onset is given.", "Between 0.5 and 5 eV, a small sphere of it in water absorbs with its most prominent peak at 4.48 eV, where its cross-section for each volume is 58 μm² per μm³ and ε is 0.59 + 4.5i. The sphere's plasmon needs ε₁ near −3.5 and a small ε₂.", "The remaining notes are on the crystal's structure and ground state.", "The magnetic order is undecided, since a rougher run with opposed spins, which are slight within the atomic spheres, ended near or below parallel spins and wasn't followed up."]}, "run_times": {"this_property": ["r²SCAN single point with independent-particle optics (16 atoms, 500 k-points, 188 bands, k·p interpolation between the k-points, spin-polarised): 2.4 min on 4 vCPUs (AMD EPYC)."]}}